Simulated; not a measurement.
{"formula": "Ba2Ca2Sb2O", "space_group": "I4/mmm", "property": "Mössbauer parameters", "of": {"nucleus": "121Sb"}, "method": {"name": "r²SCAN+rVV10", "program": "dft", "known_error": "In our tests its isomer shifts missed 16 measured ones by 0.5 mm/s on average, and its quadrupole couplings missed 83 measured ones of various elements, three of them Sb's, by 10% in the median."}, "notes": ["The parameters are for atoms at rest. Velocities are for the γ ray of 37.13 keV. The coupling is eQVzz, for the ground level's tabulated quadrupole moment Q of −543 mb (Stone, IAEA, INDC(NDS)-0833, 2021).", "The isomer shift is against InSb, from the density at the nucleus by a straight line that is fitted to the measured shifts of 16 sites. In our tests that line put InSb itself at +0.47 mm/s, and not at zero. How well it ranks similar crystals hasn't been tested.", "Spin–orbit coupling is left out, which can move the gradients at and beside Sb. In our tests it moved some heavy elements' by next to nothing, and Bi's in Bi₂Se₃ by over half.", "The remaining notes are on the crystal's structure and ground state.", "Without spin–orbit coupling, a narrow gap in r²SCAN+rVV10 of a compound of Sb, Te, Hg or Tl can be too wide as well as too narrow.", "With spin–orbit coupling a gap in r²SCAN+rVV10 is usually too narrow, so it needn't be nearer the real one than the gap without."], "structure": {"cell": {"a": 4.881, "c": 17.634}, "sites": [["Ba", "4e", 0, 0, 0.1651], ["Ca", "4c", 0, 0.5, 0], ["Sb", "4e", 0, 0, 0.3732], ["O", "2a", 0, 0, 0]], "relaxed_in": "r²SCAN+rVV10", "starting_structure": "a calculated one, made by putting other elements into a structure from the Materials Project or the Crystallography Open Database and relaxing it with the learned potential PET-OMat"}, "values": {"sites": {"Sb": {"isomer_shift_mm_per_s": 1.56, "quadrupole_coupling_mm_per_s": -1.15, "Vzz_1e21_V_per_m2": 2.62, "asymmetry": 0, "Vzz_axis": "along c (towards a neighbouring Ba)"}}}, "ground_state": {"method": "r²SCAN+rVV10", "program": "dft", "energy_above_hull_meV_per_atom": 0, "magnetic_order": "none"}, "notes_on_the_results": {"notes": ["By Löwdin's projections, Sb's valence shell holds 1.51 s and 4.11 p electrons, of which the p orbital along the axis of Vzz holds 1.39 electrons, and the two across it 1.36 each on average. These counts move charge from anions to cations, so they compare only between sites with like neighbours, and to about 0.03 electron. In our tests an imbalance of under 0.2 electron followed the gradient poorly. In a few test crystals an s electron was worth about −19 mm/s of shift, and a p electron +1."]}, "run_times": {"this_property": ["r²SCAN+rVV10 single point with electric field gradients (7 atoms, 243 k-points): 15 s on 4 vCPUs (AMD EPYC).", "r²SCAN+rVV10 single point (7 atoms, 243 k-points): 13 s on 4 vCPUs (AMD EPYC).", "Together these used 1.9 vCPU-minutes."]}}